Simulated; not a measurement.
{"property": "capture of carriers at a defect's level", "host": "monoclinic HfO₂", "formula": "HfO2", "space_group": "P2_1/c", "defect": "N on a site of O next to S on a site of O", "symbol": "N_O–S_O", "level": "(+1/0)", "lies_on": "site 2 of O's 2 kinds (3 Hf at a mean 2.08 Å in the crystal) and site 2 of O's 2 kinds (3 Hf at a mean 2.08 Å in the crystal)", "method": "Every value is calculated by DFT, and not measured, in our plane-wave PAW DFT code. Each is under its method's name: the screened hybrid HSE06; DD-r²SCAN, which is r²SCAN with a share of 1/ε∞ = 0.22 of unscreened exact exchange; the middle-range hybrid HISS; or plain r²SCAN, whose gap is too narrow. The cell has 144 sites, on r²SCAN's lattice, with one mean-value k-point and smooth cutoffs centred on 510 eV (HSE06 and HISS) and 540 eV (DD-r²SCAN and r²SCAN). Each charge's start came from a search of many sites, shapes and spins in r²SCAN and HSE06, on an earlier build. HSE06 relaxed those starts. To find two states that a downhill path joins, one charge's structure is then given the other charge and relaxed. Each method relaxed both states at those spins, and followed each along the line through the minima, with closed shells kept unpolarised. Lower electronic states were searched for at both minima's structures, and not at the other points. The points take a looser SCF tolerance than the default, which moved a test's energy by under 0.2 meV. Where the carrier leaves its orbital on the defect, the difference of the two curves is extended as a straight line. Levels have Kumagai and Oba's correction (Phys. Rev. B 89, 195205), and count from that method's own band edges. The ions beyond the cell are added, as a second vibration that a point charge displaces, to the relaxation energies, Huang–Rhys factors, light, barriers and cross-sections. Cross-sections follow Alkauskas, Yan and Van de Walle (Phys. Rev. B 90, 075202), on each method's anharmonic curves. All take HSE06's electron–phonon coupling with the bands within 26 meV of the edge, uncorrected for the cell's charge, and a point charge's Sommerfeld factor at HSE06's harmonic mean mass. That analysis is by our own code. There is no spin–orbit coupling, dispersion term, vibrational entropy or narrowing of the gap by vibrations.", "lab_check": {"result": "This kind missed most of the marks that were set before it was compared with measurements. Only its levels passed. The figures are HSE06's, mostly for Si, Ge and GaN, and no gate oxide or silicon nitride was checked.", "levels": "Passed in HSE06 and DD-r²SCAN, and missed in the other two. 55 of 57 were found, and missed by 0.13 eV on average (10% of the gap), and by up to 0.67. DD-r²SCAN's missed by 0.13, HISS's by 0.18 and r²SCAN's by 0.28. Differences within a host missed by 0.14 eV, which is 90% of their mean size, though those over 0.2 eV had the right sign in 93% of pairs. The only three in oxides (Ga₂O₃ and ZnO) were all about 0.4 eV too shallow (34 to 71% of their depth). HSE06's gaps of GaN and AlN are 8% too narrow, and the other hybrids' 5 to 16% too wide. Oxides' gaps may be further off.", "relaxation_energies": "Missed. 20 were too large by 0.17 eV on average (53% of the measured mean), as an offset and not a factor, and the other hybrids' were larger still. In GaN about 0.07 eV of that comes from how the measured ones are defined. Changes within a host were good to 28%, and those over 0.1 eV had the right sign in 96% of pairs. Ten phonon energies were 37% too low, largely as they leave out the ions beyond the cell.", "light": "Missed. All 16 energies were too low, by 0.45 eV on average (17%; DD-r²SCAN's missed by 12% and HISS's by 11%) and by up to 1.3 in ZnO, though changes over 0.2 eV within a host all had the right sign. Ten widths in GaN were within 11% on average, but their order was unreliable.", "cross_sections": "Missed badly. 30 of 44 got a value. The 16 that release under three times their relaxation energy were off by a median factor of 10, and by up to 10⁵. The other 14 were off by a median factor of about 6,000, and by up to 10¹⁰ or more, nearly all too low, as were all 7 at attractive centres.", "barriers": "Missed. The cross-sections' own had a value for only 11, which missed by 0.02 eV on average, or as much as their size. Of the 16 classical barriers on the curves, 8 were under 0.1 eV, and the rest were 0.12 to 2.3 eV. So a high barrier or a small cross-section here doesn't show that the real capture is slow."}, "known_error": "A random sample, of 69 levels of 25 defects, was repeated in HSE06 in a cell about twice as large, at one k-point. In gaps over 2 eV the levels moved by 0.3% of the gap on average, the relaxation energies by 1.5% of their mean and the barriers by 5% of theirs. In narrower gaps those were 1.3%, 7% and 27%, the last mostly in a few cases. Cross-sections typically moved under twofold, but at worst by over 10⁵ (in Ge). By the later, fuller set of those repeats, about one in nine distances between the minima, and one in seven Huang–Rhys factors, moved by 10% or more. Searching 26 crossings in all coordinates changed their barriers by about 20% of their mean, and lowered 5 by over 0.1 eV. In a small cell, VASP's HSE06 repeated 172 sums of the two relaxation energies to 0.3% of their mean in the wider gaps, and to 0.5% in the narrower. In one more it ended in another electronic state, and was 55% higher. A barrier that rests on an extended curve is rough. Searching 61 defects again, with three times the random moves, found a lower state at 7 of their 183 stable charges (4%).", "definitions": "Q is the mass-weighted distance along the straight line from the higher charge's minimum (x = 0) to the lower's (x = 1). A charge's relaxation energy is its energy at the other's structure above its own minimum. Its phonon energy is from the cell's curvature along Q about that minimum, and its Huang–Rhys factor counts the phonons in its relaxation. A barrier on the curves is the least classical energy at which the two states meet, with the carrier at its band's edge. Tunnelling or a crossing off the line can make a real activation energy far lower, and a repulsive centre's field adds to it. Marcus's is (released − λ)²/4λ, for the mean relaxation energy λ, where the two are within twofold. A capture is inverted if it releases more than the final charge's relaxation energy. Light's energies are vertical ones, between the level and that band's edge. They're given where they lie in the gap and both charges keep the carrier on the defect, and don't show that it glows. A width is at half height, for a Gaussian. It takes one vibration along the line for all those in the cell, and so is narrower than they would give wherever soft and stiff ones both take part. A cross-section is for direct capture by many phonons alone, into one final structure, and is the coefficient over √(3kT/m), with the density-of-states mass. It leaves out capture through excited or hydrogen-like states, other vibrations, Auger capture and light, so a real one can be far larger. The carrier is taken to be in its band, though many oxides trap holes by themselves. A host's atom between the sites, with an empty site beside it, has sometimes just swung aside by about 1 Å, with its bonds whole. A small v is a vacancy.", "notes_with_values_in_HSE06_unless_they_name_another_method": ["In this host HSE06 traps a hole with no defect, about 0.11 eV from its band's edge. So a defect binds one only by as much as its level is deeper than that.", "Some of these results are doubtful; see the notes after them."], "band_gap_eV": {"HSE06": 5.72, "DD-r²SCAN": 6.58, "HISS": 6.58, "r²SCAN": 4.59}, "level_above_valence_band_eV": {"HSE06": 3.91, "DD-r²SCAN": 4.23, "HISS": 4.49, "r²SCAN": 2.98}, "distance_between_the_minima_u½Å": {"HSE06": 4.07, "DD-r²SCAN": 4.23, "HISS": 4.29, "r²SCAN": 4.13}, "longest_move_of_an_atom_Å": {"HSE06": 0.48, "DD-r²SCAN": 0.51, "HISS": 0.52, "r²SCAN": 0.48}, "part_of_each_relaxation_energy_from_ions_beyond_the_cell_eV": 0.28, "states": [{"charge": 1, "net_spin_μB": 0, "structure_in_HSE06": "One N lies on a 3-fold site of O, with 1 S at 1.71 Å, 3 Hf at 2.11 to 2.21 Å and 2 O at 2.55 to 2.64 Å. One S lies between the sites, with 1 N at 1.71 Å, 3 Hf at 2.42 to 2.57 Å and 8 O at 2.61 to 3.06 Å. A 3-fold site of O is empty, 2.63 Å from the N and 1.29 Å from the S. Those two atoms are 1.71 Å apart. Only an atom's twelve nearest neighbours are counted, and others may be as near as the last.", "relaxation_energy_eV": {"HSE06": 2.78, "DD-r²SCAN": 2.97, "HISS": 3.23, "r²SCAN": 2.5}, "phonon_energy_meV": {"HSE06": 58, "DD-r²SCAN": 59, "HISS": 62, "r²SCAN": 55}, "Huang_Rhys_factor": {"HSE06": 47.0, "DD-r²SCAN": 49.0, "HISS": 51.0, "r²SCAN": 44.0}}, {"charge": 0, "net_spin_μB": 1, "structure_in_HSE06": "One N lies on a 3-fold site of O, with 3 Hf at 2.07 to 2.20 Å, 1 S at 2.47 Å and 3 O at 2.61 to 2.68 Å. One S lies 0.89 Å from a 3-fold site of O, with 4 Hf at 2.38 to 2.86 Å, 1 N at 2.47 Å and 7 O at 2.65 to 2.98 Å. Those two atoms are 2.47 Å apart. Only an atom's twelve nearest neighbours are counted, and others may be as near as the last.", "relaxation_energy_eV": {"HSE06": 1.58, "DD-r²SCAN": 1.77, "HISS": 1.79, "r²SCAN": 1.57}, "phonon_energy_meV": {"HSE06": 28, "DD-r²SCAN": 29, "HISS": 30, "r²SCAN": 28}, "Huang_Rhys_factor": {"HSE06": 49.0, "DD-r²SCAN": 54.0, "HISS": 53.0, "r²SCAN": 49.0}}], "electron_capture": {"reaction": "N_O–S_O(+1) + e⁻ → N_O–S_O(0)", "centre": "attractive", "energy_released_eV": {"HSE06": 1.81, "DD-r²SCAN": 2.35, "HISS": 2.08, "r²SCAN": 1.61}, "barrier_rests_on_an_extended_curve_in": "r²SCAN", "barrier_on_the_curves_eV": {"HSE06": 0.03, "DD-r²SCAN": 0.2, "HISS": 0.05, "r²SCAN": 0.01}, "Marcus's_barrier_eV": {"HSE06": 0.02, "DD-r²SCAN": 0.0, "HISS": 0.02, "r²SCAN": 0.02}, "emitted_light_eV": {"HSE06": 0.23, "DD-r²SCAN": 0.58, "HISS": 0.29}, "its_width_at_0_K_eV": {"DD-r²SCAN": 0.44}, "absorbed_light_that_frees_the_carrier_eV": {"HSE06": 4.59, "DD-r²SCAN": 5.32, "HISS": 5.31, "r²SCAN": 4.11}, "doubts_on_the_cross_section": "An attractive centre often captures much faster through its hydrogen-like states.", "direct_multiphonon_cross_section_at_300_K_cm²": {"HSE06": 5.2e-15, "DD-r²SCAN": 3e-16, "HISS": 3.9e-15, "r²SCAN": 7.4e-15}, "its_range_among_the_hybrids_in_decades": 1.2, "in_HSE06": {"coupling_eV_per_u½Å": 0.0043, "coupling_taken_at": "N_O–S_O(0)", "Sommerfeld_factor_at_300_K": 10.0, "coefficient_at_300_K_cm³_per_s": 4.8e-08, "cross_section_cm²": {"150 K": 1e-14, "450 K": 3.6e-15}, "its_activation_energy_near_300_K_eV": -0.02}}, "hole_capture": {"reaction": "N_O–S_O(0) + h⁺ → N_O–S_O(+1)", "centre": "neutral", "energy_released_eV": {"HSE06": 3.91, "DD-r²SCAN": 4.23, "HISS": 4.49, "r²SCAN": 2.98}, "barrier_on_the_curves_eV": {"HSE06": 0.22, "DD-r²SCAN": 0.3, "HISS": 0.28, "r²SCAN": 0.04}, "Marcus's_barrier_eV": {"HSE06": 0.34, "DD-r²SCAN": 0.36, "HISS": 0.39, "r²SCAN": 0.11}, "emitted_light_eV": {"HSE06": 1.13, "DD-r²SCAN": 1.26, "HISS": 1.27, "r²SCAN": 0.47}, "its_width_at_0_K_eV": {"HSE06": 0.62, "DD-r²SCAN": 0.63, "HISS": 0.65}, "absorbed_light_that_frees_the_carrier_eV": {"HSE06": 5.49, "DD-r²SCAN": 6.0, "HISS": 6.28, "r²SCAN": 4.55}, "doubts_on_the_cross_section": "With the coupling at N_O–S_O(0) instead, HSE06 gives 4.2e-20 cm².", "direct_multiphonon_cross_section_at_300_K_cm²": {"HSE06": 4.7e-17, "DD-r²SCAN": 9.9e-18, "HISS": 1.3e-17, "r²SCAN": 4.5e-15}, "its_range_among_the_hybrids_in_decades": 0.7, "in_HSE06": {"coupling_eV_per_u½Å": 0.016, "coupling_taken_at": "N_O–S_O(+1)", "Sommerfeld_factor_at_300_K": 1.0, "coefficient_at_300_K_cm³_per_s": 3.1e-10, "cross_section_cm²": {"150 K": 1.4e-17, "450 K": 1.3e-16}, "its_activation_energy_near_300_K_eV": 0.06}}, "agreement_between_methods": {"the_level_lies": {"in the gap's upper half": "HSE06, DD-r²SCAN, HISS and r²SCAN"}, "the_lower_barrier_on_the_curves_is": {"the electron's": "HSE06, DD-r²SCAN and HISS", "neither, within 0.05 eV or both too high": "r²SCAN"}, "the_electron's_capture_is": {"inverted": "HSE06, DD-r²SCAN, HISS and r²SCAN"}, "the_hole's_capture_is": {"inverted": "HSE06, DD-r²SCAN, HISS and r²SCAN"}, "range_of_λ_among_the_hybrids_as_percent_of_its_mean": 14}, "atoms_in_HSE06": {"orbital_that_takes_the_carrier": "By Löwdin's projections at x = 0.5 and one k-point, which can make like atoms differ, it has 36% on N1 (mostly p), 27% on S1 (mostly p), 7% on Hf4 (mostly d) and 6% on Hf5 (mostly d), and 1% on the half of the atoms that is furthest from the defect.", "bonds_and_near_distances_that_change_most_Å_from_+1_to_0": ["N1–S1 1.710 → 2.467", "Hf4–S1 3.277 → 2.726", "Hf2–S1 2.567 → 2.860", "Hf1–S1 3.247 → 3.529", "Hf6–S1 3.379 → 3.203", "O7–Hf7 2.317 → 2.197"], "columns": "atom | place at x = 0, in Å from the defect's middle | move to x = 1, in Å | moments at x = 0 and 1, in μB | Bader charges likewise", "nearest_atoms": ["N1 | -0.17 0.65 1.25 | -0.20 0.27 0.25 | 0.00 0.56 | -1.47 -1.36", "S1 | -0.02 -0.50 -0.01 | -0.07 -0.03 -0.47 | 0.00 0.18 | -0.34 -1.05", "Hf1 | 1.53 1.83 1.62 | -0.04 -0.03 0.01 | 0.00 0.03 | 2.74 2.72", "Hf2 | -1.46 -0.85 2.08 | 0.04 0.06 -0.05 | 0.00 0.02 | 2.70 2.71", "Hf3 | -1.14 1.59 -0.50 | 0.01 0.01 0.06 | 0.00 0.02 | 2.63 2.63", "Hf4 | -0.60 -0.85 -3.22 | 0.03 0.01 0.07 | 0.00 0.04 | 2.75 2.72", "Hf5 | 2.17 -1.31 -0.92 | -0.02 -0.01 -0.01 | 0.00 0.02 | 2.69 2.67", "O1 | -1.97 0.38 -2.15 | -0.11 0.01 -0.02 | 0.00 0.00 | -1.42 -1.41", "O2 | 1.16 -1.78 -2.73 | 0.04 -0.05 -0.07 | 0.00 0.01 | -1.37 -1.37", "O3 | 0.74 2.42 -0.34 | -0.01 0.03 0.03 | 0.00 0.00 | -1.37 -1.37", "O4 | 0.90 -2.92 -0.34 | 0.04 -0.05 0.00 | 0.00 0.00 | -1.35 -1.35", "O5 | -2.66 0.29 0.47 | -0.04 0.00 -0.01 | 0.00 0.00 | -1.40 -1.40", "O6 | 0.59 0.71 -3.76 | 0.01 0.00 0.00 | 0.00 0.00 | -1.37 -1.37", "O7 | -1.58 -2.31 -1.92 | -0.07 -0.08 -0.05 | 0.00 0.01 | -1.41 -1.41", "Hf6 | -3.19 -1.22 -0.93 | 0.01 0.02 -0.03 | 0.00 0.00 | 2.77 2.77", "Hf7 | -2.78 -3.40 -3.57 | 0.01 0.00 0.00 | 0.00 0.00 | 2.77 2.77"]}, "curves_in_HSE06": {"columns": "x | Q in u½Å | the cell's energy in eV above its own minimum, of N_O–S_O(+1) | of N_O–S_O(0). Brackets mark a point that the curve leaves out, as one charge's electrons are changing their state there or before it, and a dash one that wasn't obtained.", "points": ["-0.48 | -1.95 | 2.664 | –", "-0.38 | -1.54 | 1.450 | (3.144)", "-0.27 | -1.10 | 0.631 | (2.260)", "-0.18 | -0.75 | 0.264 | 1.824", "0.00 | 0.00 | 0.000 | 1.294", "0.25 | 1.02 | 0.296 | 0.814", "0.50 | 2.03 | 0.931 | 0.383", "0.75 | 3.05 | 1.694 | 0.097", "1.00 | 4.07 | 2.496 | 0.000", "1.30 | 5.29 | 3.490 | 0.150", "1.59 | 6.48 | 4.560 | 0.642", "1.84 | 7.50 | (5.683) | 1.460", "2.07 | 8.43 | (7.023) | 2.669"]}, "repeats": {"HSE06_in_96_sites_at_one_k_point": {"level_above_valence_band_eV": 3.94, "distance_u½Å": 4.11, "relaxation_energies_eV": [2.79, 1.57], "barriers_eV": {"electron": 0.0, "hole": 0.22}}, "HSE06_in_288_sites_at_one_k_point": {"level_above_valence_band_eV": 3.91, "distance_u½Å": 4.15, "relaxation_energies_eV": [2.78, 1.58], "barriers_eV": {"electron": 0.03, "hole": 0.22}, "cross_sections_at_300_K_cm²": {"electron": 6.2e-15, "hole": 2.6e-17}}}, "host_crystal": {"primitive_cell_Å": ["5.1136 0.0000 -0.0068", "0.0000 5.1816 0.0000", "-0.8647 0.0000 5.2237"], "supercell_matrix": [[-1, 2, -1], [1, 2, 1], [2, -1, -1]], "nearest_image_Å": 12.4, "means_over_directions_in_r²SCAN": {"optical_permittivity": 4.55, "static_permittivity": 17.6, "mean_longitudinal_optical_phonon_meV": 83}, "masses_of_one_band_and_valley_in_HSE06": {"electron": {"density_of_states": 1.6, "harmonic_mean": 1.3}, "hole": {"density_of_states": 3.1, "harmonic_mean": 2.7}}}, "notes_on_the_results": {"notes_with_values_in_HSE06_unless_they_name_another_method": ["In N_O–S_O(+1), S has left its site.", "At the other charge's structure N_O–S_O(+1) has a lower electronic state than the one whose values are given: by 0.06 eV in DD-r²SCAN (net spin 0 μB) and 0.06 eV in HISS (net spin 0 μB).", "This N_O–S_O(0) lies 0.15 eV above the lowest that was found at that charge, which lies on site 1 of O's 2 kinds (4 Hf at a mean 2.20 Å in the crystal) and site 2 of O's 2 kinds (3 Hf at a mean 2.08 Å in the crystal). The level between the two charges' lowest states, which needs a change of site, is at 3.76 eV from the valence band's edge.", "N_O–S_O(0) is never the lowest charge (a negative U), by at least 0.82 eV: +1 and -1 are equal at 2.93 eV from the valence band's edge, though their lowest states and its own aren't all on one kind of site.", "In HSE06, DD-r²SCAN and HISS the carrier moves to other atoms on the way to the conduction band, and the curves follow it. Its first orbital might give a lower barrier.", "In r²SCAN the carrier changes its orbital on the defect between the minima. The curves keep to one orbital, so barriers beyond that change are less sure."]}, "run_times": ["HSE06 relaxation and search for lower electronic states in our DFT code, 4 runs (144 atoms): 29 to 45 s each on one H100.", "HSE06 in our DFT code: both charges' relaxations, the points of both curves, and the searches for lower electronic states, 3 runs (96 to 288 atoms): 160 to 1,040 s each on one H100.", "HSE06 relaxation of the perfect supercell, and band edges in the primitive cell, in our DFT code, 3 runs (96 to 288 atoms): 12 to 42 s each on one H200.", "HSE06 electron–phonon couplings with the band edges in our DFT code, 2 runs (144 to 288 atoms): 165 to 705 s each on one H100.", "DD-r²SCAN in our DFT code: both charges' relaxations, the points of both curves, and the searches for lower electronic states (144 atoms): 364 s on one H100.", "DD-r²SCAN relaxation of the perfect supercell, and band edges in the primitive cell, in our DFT code (144 atoms): 17 s on one H200.", "HISS in our DFT code: both charges' relaxations, the points of both curves, and the searches for lower electronic states (144 atoms): 387 s on one H100.", "HISS relaxation of the perfect supercell, and band edges in the primitive cell, in our DFT code (144 atoms): 49 s on one H200.", "r²SCAN in our DFT code: both charges' relaxations, the points of both curves, and the searches for lower electronic states (144 atoms): 1,609 s on 32 vCPUs (AMD EPYC 9755).", "r²SCAN relaxation of the perfect supercell, and band edges in the primitive cell, in our DFT code (144 atoms): 20 s on 32 vCPUs (AMD EPYC).", "two points in the RPA on HSE06's orbitals in our DFT code, in the small cell, 2 runs (96 atoms): 296 to 2,187 s each on one H100."]}